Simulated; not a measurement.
{"formula": "Sr2AgAu6Ga", "space_group": "C2/m", "property": "plasma frequency and Fermi velocity", "method": {"name": "r²SCAN", "program": "The DFT code and BoltzTraP2 26.3.1", "known_error": "In our tests on 28 metals, its plasma frequencies missed the measured ones by 13% in the median and were mostly too high, most of all in the magnets Fe and FeSn, at 1.7 and 2.6 times the measured."}, "notes": ["BoltzTraP2 interpolated the bands from 1877 irreducible k-points. The sums over the Fermi surface are at 300 K, without spin–orbit coupling. The plasma frequency is Drude's, unscreened. All electrons are taken to have one mean free path λ, which isn't calculated. Correlations that make electrons heavier are left out."], "values": {"plasma_frequency_eV": 4.13, "rms_fermi_velocity_1e5_m_per_s": 7.05, "resistivity_times_mean_free_path_1e-16_ohm_m2": 21.1, "lowest_plasma_frequency_eV": 3.23, "highest_plasma_frequency_eV": 4.7, "resistivity_times_mean_free_path_along_best_axis_1e-16_ohm_m2": 16.7, "resistivity_times_mean_free_path_along_worst_axis_1e-16_ohm_m2": 33.3}, "structure": {"cell": {"a": 12.663, "b": 5.506, "c": 9.093, "beta": 131.75}, "sites": [["Sr", "4i", 0.264, 0, 0.8105], ["Ag", "2a", 0, 0, 0], ["Au", "4i", 0.2497, 0, 0.3916], ["Au", "8j", -0.0026, 0.2485, 0.7354], ["Ga", "2d", 0, 0.5, 0.5]], "relaxed_in": "r²SCAN", "starting_structure": "a calculated one from the Alexandria database"}, "ground_state": {"method": "r²SCAN", "program": "dft", "energy_above_hull_meV_per_atom": 84, "magnetic_order": "none"}, "notes_on_the_results": {"notes": ["The plasma frequency is 4.70 eV along b, 4.31 at 6° from [10−1] and 3.23 at 19° from [101], with a root mean square of 4.13. On their own k-mesh, these sums have 0.31 states per eV and atom at the Fermi level.", "The resistivity times λ is 16.7 × 10⁻¹⁶ Ω m² along b, 19.1 at 4° from [10−1] and 33.3 at 20° from [101], with a harmonic mean of 21.1."]}, "run_times": {"this_property": ["r²SCAN single point with band energies, 8 runs (10 atoms, 200 k-points): from 17 s (bands at 632 k-points) to 50 s (bands at 939 k-points) on 16 vCPUs, summing to 4.8 min.", "BoltzTraP2, band interpolation and Boltzmann transport, 4 runs (10 atoms, 5 bands): from 5 s (94 irreducible k-points) to 19 s (1,877 irreducible k-points) on 4 vCPUs (AMD EPYC), summing to 37 s.", "Together these used 80 vCPU-minutes."]}}